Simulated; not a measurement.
{"formula": "Zr6ZnAs2", "space_group": "P-62m", "property": "relaxed structure and formation energy", "method": {"name": "r²SCAN", "program": "dft", "known_error": "On compounds other than oxides and halides in our tests, it missed measured formation enthalpies by 0.06 eV per atom and volumes by 1.6% on average. Its competing phases and elements may have used any of our builds. Put on one zero, their energies agreed within 0.13 meV per atom in nine of ten, but about one magnetic run in fifty ended in another state."}, "notes": ["A learned potential took the relaxation's first steps, and DFT finished it. No distortion of lower symmetry was looked for, except any that an order of spins or orbitals brings, so the crystal may be unstable against one.", "The hull is built from a list of measured and predicted phases of these elements, in the same method. Most of those were relaxed by a learned potential and then loosely by DFT, which in a few left the potential's cell as it was.", "In our tests the cohesive energies of 22 transition metals missed by 0.4 eV per atom on average, and a compound carries its elements' errors in proportion.", "The states at the Fermi level are averaged over about 0.1 eV.", "A label such as Zr1 counts that element's sites, in the structure's order.", "Our list of phases has no other structure of this formula, so none was compared."], "structure": {"cell": {"a": 7.432, "c": 3.778}, "sites": [["Zr", "3f", 0.4129, 0, 0], ["Zr", "3g", 0.7476, 0, 0.5], ["Zn", "1a", 0, 0, 0], ["As", "2d", "1/3", "2/3", 0.5]], "relaxed_in": "r²SCAN", "before_relaxation": {"source": "a calculated one from the Alexandria database", "space_group": "P-62m", "cell": {"a": 7.465, "c": 3.78}, "sites": [["Zr", "3f", 0.4131, 0, 0], ["Zr", "3g", 0.7461, 0, 0.5], ["Zn", "1a", 0, 0, 0], ["As", "2d", "1/3", "2/3", 0.5]]}}, "values": {"formation_energy_eV_per_atom": -0.772, "energy_above_hull_meV_per_atom": 21, "cohesive_energy_eV_per_atom": 5.37, "band_gap_eV": 0.0, "states_at_fermi_level_per_eV_per_atom": 0.56, "unenhanced_sommerfeld_coefficient_mJ_per_K2_per_mol_of_atoms": 1.32, "density_g_per_cm3": 7.01, "volume_Å3_per_atom": 20.08, "magnetic_order": "none", "dimensions_of_bonding": 3, "is_polar": false, "nearest_neighbours_Å": {"Zr–Zn": 2.66, "Zr–As": 2.83}, "neighbours": {"Zr1": "4 As at 2.93 Å, 1 Zn at 3.07 Å and 12 Zr (6 at 3.12 to 3.28 and 6 at 3.78 to 3.88 Å)", "Zr2": "2 Zn at 2.66 Å, 2 As at 2.83 Å and 10 Zr (8 at 3.12 to 3.28 and 2 at 3.78 Å)", "Zn": "9 Zr (6 at 2.66 and 3 at 3.07 Å)", "As": "9 Zr (3 at 2.83 and 6 at 2.93 Å)"}, "shortest_distances_of_other_pairs_Å": {"Zn–Zn": 3.78}, "lowest_mixture_of_other_formulas": [{"formula": "Zr3As", "space_group": "P4_2/n", "share_of_atoms": 0.711, "formation_energy_eV_per_atom": -0.834, "structure_is_from": "the Materials Project"}, {"formula": "ZrZn2", "space_group": "Fd-3m", "share_of_atoms": 0.167, "formation_energy_eV_per_atom": -0.374, "structure_is_from": "the Materials Project"}, {"formula": "Zr7As4", "space_group": "C2/m", "share_of_atoms": 0.122, "formation_energy_eV_per_atom": -1.126, "structure_is_from": "the Materials Project"}], "energy_above_that_mixture_meV_per_atom": 21}, "notes_on_the_results": {"notes": ["Through its 4 As, Zr1 shares edges with 8 Zr, and corners with 16 Zr (Zr–As–Zr 69 to 140°). Through its 2 As, Zr2 shares edges with 2 Zr, and corners with 12 Zr (Zr–As–Zr 69 to 140°). That count leaves out Zn.", "The formation energy is relative to ω-Zr (lower in r²SCAN than its usual form), hcp Zn and black As (not its usual form).", "The relaxed crystal is itself among the listed phases, one from Alexandria.", "No lower state came from starting with parallel or opposed spins."]}, "run_times": {"relaxation_and_ground_state": ["The learned potential PET-MAD, first guess at the structure, which DFT may not use (9 atoms): 20 s on 4 vCPUs (AMD EPYC).", "r²SCAN single point, 11 runs: from 13 s (9 atoms, 250 k-points, light settings) to 46 s (18 atoms, 5×5×5 k-mesh, spin-polarised, light settings) on 4 vCPUs (AMD EPYC), summing to 3.9 min.", "r²SCAN single point, 3 runs (18 atoms, spin-polarised, light settings): from 20 s (5×5×5 k-mesh) to 36 s (180 k-points) on 16 vCPUs (AMD EPYC), summing to 87 s.", "r²SCAN relaxation (9 atoms, 250 k-points, 6 steps): 27 s on 4 vCPUs (AMD EPYC).", "r²SCAN single point with band energies (9 atoms, 297 k-points, bands at 128 k-points): 11 s on 16 vCPUs (AMD EPYC).", "Together these used 45 vCPU-minutes."]}}